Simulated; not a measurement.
{"material": "amorphous SiO₂/largely crystalline HfO₂ with an oxide layer of 50% Gd and 50% La", "family": "dipole layers between amorphous silica and largely crystalline hafnia", "design": {"dopant": "La", "codopant": "Gd", "share": 50}, "added_cations_1e14_per_cm2": {"Gd": 3.63, "La": 3.63}, "method": "Learned potentials made this structure. NEP89 quenched the two films, and PET-MAD relaxed them, and then, with every mass set to 25 u, melted the middle of the stack at 5000 K, held it at 3200 K for 4.5 ps, cooled it to 1400 K in 9 ps and then to 100 K, and relaxed it. r²SCAN in VASP at 420 eV (PAW, Γ point, dipole correction) then relaxed it for up to 12 steps, towards 0.12 eV/Å. Atoms tagged 0 stayed where the potentials put them, and those tagged 2 moved as one body. A threshold shift is the vacuum step of a blank, which is the same stack with a layer of HfO₂, less this stack's. The learned potential is poor for open 4f shells, so it melted Y in place of Gd, and only the DFT relaxation tells the two apart. There Gd is trivalent, with its 4f electrons held in the core, so their levels are left out of the gap. Our DFT code has no PAW file of Eu, Gd or Yb with 4f in the core, so VASP calculated these cells. The undoped ones are our DFT code's.", "check_against_measurements": "This method missed its check: for six elements, differences between mean shifts were 0.32 V off, where 0.25 was allowed and predicting no change gives 0.44. That supports a large change's direction, and not its size. The other quantities are unchecked. Measured with Gd alone, in other stacks: about −0.35 V from a cap of unknown dose, though +0.11 V without the gate's silicon overlayer (Caraveo-Frescas et al., Applied Physics Letters, 2012).", "limits": "There is no silicon channel, gate metal or fixed charge, and the layer was put at the interface by hand. The potentials have no explicit long-range electrostatics. PET-MAD's energies favour large dipoles more than r²SCAN's do, so it probably exaggerates differences between layers. The slab's free faces can set its gap. The melt's height is fixed by an assumed volume for each oxide, which the added thickness mostly repeats.", "note": "This is one small glass. Its step scatters from glass to glass by 0.6 to 1.2 V, depending on the layer, so only the mean of many is a prediction. A state's shares are of its weight inside VASP's PAW spheres, and another division would give other shares.", "zero_of_the_shifts": "The blank only adds HfO₂ to HfO₂, which should shift nothing, yet its vacuum step lies 0.26 ± 0.05 V from that of the stack with no layer, for an unknown cause. So the zero of these shifts is unsure by about that much, and those from the blank were mostly more negative than the measured ones.", "threshold_shift_of_all_cells_V": {"mean": -0.617, "standard_error": 0.077, "cells": 128, "mean_from_the_stack_with_no_layer": -0.352}, "r2SCAN": {"vacuum_step_hafnia_less_silica_eV": -1.56, "slab_gap_eV": 3.985, "highest_filled_state_shares": {"O": 0.93, "Si": 0.0, "Hf": 0.01, "La": 0.02, "Gd": 0.04}, "lowest_empty_state_shares": {"O": 0.19, "Si": 0.0, "Hf": 0.46, "La": 0.12, "Gd": 0.23}, "threshold_shift_V": -0.142, "largest_force_left_eV_per_angstrom": 0.294, "dopants": {"Gd": {"effective_coordination_number": 5.06, "oxygen_bond_angstrom": 2.266, "share_of_its_oxygens_on_Si": 0.44, "share_of_its_oxygens_on_Hf": 0.44}, "La": {"effective_coordination_number": 5.11, "oxygen_bond_angstrom": 2.414, "share_of_its_oxygens_on_Si": 0.35, "share_of_its_oxygens_on_Hf": 0.53}}, "Si_O_Si_bridges": 43, "oxygens_on_one_Si": 10, "O_O_bonds": 0}, "structure_from_the_learned_potentials": {"cell_angstrom": [10.5, 10.5, 29.0], "elements": "O O O O O Si Si Si Si O Si Si O O O O O O O O Si Si O O Si Si O O O O Si O O Si Si O O Si O O Si Si Si Si O Si O O O O O O Si Si O O O Si O O O O O Si O O O O O Si O O Hf O Hf Hf Hf Hf O O O O O O O O O O O Hf O O O O O O O O O O O O O O Hf Hf Hf O O O O O Hf Hf Hf O O O O O Hf Hf Hf Hf Hf Hf O Hf O Hf Hf O O O O O Hf Hf O O Hf O O O La O O La O O O O O O Gd O Gd La O Gd Gd O La O", "tags": "01101001111001001110010101100011110000111111101110000111000000000011100122111121112121122122212112121221121221212121121212212222112211112122211211111111111111111111", "positions_angstrom": [[1.5, 6.109, 8.43], [0.073, 2.173, 11.335], [0.57, 10.182, 11.527], [9.453, 1.032, 5.103], [9.159, 5.989, 14.531], [4.208, 8.184, 6.108], [9.647, 2.476, 5.898], [0.73, 3.478, 12.042], [0.73, 8.843, 12.482], [3.582, 9.392, 10.278], [7.064, 4.067, 9.321], [3.072, 6.487, 8.297], [7.533, 4.379, 7.799], [0.004, 4.862, 11.624], [8.498, 3.562, 5.485], [2.8, 2.696, 7.422], [1.841, 1.252, 9.569], [4.239, 4.721, 12.663], [5.621, 8.193, 11.44], [9.347, 2.106, 7.461], [7.524, 4.675, 6.213], [9.223, 5.401, 10.831], [7.769, 8.031, 7.542], [4.447, 2.564, 10.845], [6.704, 9.218, 7.572], [0.304, 7.12, 8.753], [1.061, 9.313, 13.978], [3.265, 4.152, 5.338], [8.193, 6.123, 5.828], [9.105, 8.671, 5.302], [3.69, 3.188, 12.173], [3.61, 6.956, 14.244], [6.5, 2.516, 9.299], [5.305, 1.58, 9.866], [9.963, 10.041, 5.614], [0.976, 9.902, 5.095], [5.645, 8.907, 6.387], [2.952, 1.328, 8.287], [5.776, 0.305, 10.732], [4.472, 1.515, 18.118], [8.753, 6.99, 13.304], [2.529, 8.178, 10.357], [0.452, 0.892, 10.401], [4.099, 5.425, 14.269], [9.696, 6.544, 9.789], [2.338, 2.895, 5.866], [2.412, 0.31, 15.751], [3.396, 6.854, 9.865], [8.2, 6.07, 11.984], [3.351, 7.867, 7.461], [0.69, 3.065, 5.733], [9.98, 10.101, 7.237], [4.397, 5.188, 5.976], [5.235, 9.298, 10.374], [5.896, 8.96, 8.94], [7.562, 7.882, 13.877], [5.934, 4.643, 5.773], [2.359, 10.478, 5.71], [3.961, 5.355, 7.544], [3.424, 9.337, 5.288], [2.252, 0.192, 7.342], [2.692, 1.472, 5.116], [4.458, 0.77, 8.55], [8.807, 7.499, 6.435], [10.143, 7.243, 7.298], [4.354, 6.725, 5.361], [1.16, 8.355, 9.428], [8.474, 4.149, 10.166], [6.093, 5.107, 10.05], [9.003, 0.622, 8.018], [7.481, 0.161, 7.588], [1.961, 7.981, 11.856], [4.033, 4.978, 23.476], [5.183, 3.227, 23.901], [8.325, 8.464, 19.754], [5.668, 3.267, 18.527], [0.481, 6.704, 18.323], [0.409, 10.238, 18.653], [10.433, 3.237, 23.905], [1.669, 1.387, 18.411], [7.047, 5.182, 18.089], [1.667, 3.242, 20.2], [2.741, 3.235, 23.852], [2.248, 3.571, 11.551], [5.504, 4.978, 22.087], [6.934, 3.374, 20.182], [9.447, 6.734, 19.832], [5.503, 8.48, 22.084], [10.43, 10.236, 23.9], [5.693, 10.2, 18.403], [7.988, 10.234, 23.85], [8.03, 8.484, 21.893], [5.504, 1.482, 22.082], [3.067, 4.532, 15.133], [2.738, 10.232, 23.847], [9.665, 8.607, 18.059], [9.758, 4.977, 17.95], [2.782, 1.487, 21.892], [1.07, 2.953, 16.425], [2.781, 8.486, 21.888], [9.46, 10.227, 20.074], [5.18, 10.231, 23.897], [5.178, 6.729, 23.9], [9.468, 3.25, 19.858], [5.606, 6.735, 18.701], [1.369, 10.237, 22.374], [3.105, 1.471, 19.793], [8.032, 4.983, 21.895], [10.429, 6.733, 23.901], [4.184, 3.216, 19.986], [7.987, 6.737, 23.85], [4.472, 8.394, 18.097], [6.622, 3.231, 22.375], [8.393, 1.508, 19.842], [1.372, 3.237, 22.376], [4.167, 10.211, 19.898], [6.917, 6.714, 20.251], [8.033, 1.486, 21.894], [6.897, 10.121, 20.13], [7.99, 3.234, 23.852], [3.05, 4.97, 19.79], [4.031, 8.48, 23.473], [9.281, 8.484, 23.478], [8.381, 4.998, 19.675], [6.618, 6.73, 22.376], [9.284, 4.983, 23.479], [2.737, 6.736, 23.843], [4.036, 1.48, 23.476], [1.652, 6.784, 20.13], [0.531, 3.209, 18.393], [6.62, 10.232, 22.375], [0.253, 8.486, 22.088], [4.525, 5.028, 18.257], [5.716, 5.416, 14.553], [1.732, 4.965, 18.287], [4.179, 6.761, 20.106], [9.285, 1.486, 23.479], [3.04, 8.489, 19.756], [0.254, 1.489, 22.089], [2.782, 4.98, 21.89], [1.367, 6.734, 22.372], [1.73, 8.626, 18.176], [8.861, 3.338, 15.573], [0.253, 4.985, 22.086], [2.498, 8.416, 15.666], [9.589, 0.578, 9.537], [3.682, 2.231, 13.453], [8.125, 8.738, 15.976], [6.98, 1.532, 18.456], [0.623, 3.328, 13.637], [9.182, 0.116, 15.476], [6.075, 3.105, 16.484], [9.937, 7.862, 12.596], [6.46, 10.306, 16.504], [0.47, 4.745, 15.366], [1.639, 10.159, 20.277], [7.907, 1.612, 16.439], [3.621, 2.309, 15.79], [0.873, 6.799, 16.332], [5.844, 6.196, 11.862], [7.391, 4.81, 15.8], [7.007, 8.284, 18.19], [0.581, 1.11, 14.657], [9.628, 1.386, 18.091]]}, "structure_after_r2SCAN": {"cell_angstrom": [10.5, 10.5, 29.0], "elements": "O O O O O Si Si Si Si O Si Si O O O O O O O O Si Si O O Si Si O O O O Si O O Si Si O O Si O O Si Si Si Si O Si O O O O O O Si Si O O O Si O O O O O Si O O O O O Si O O Hf O Hf Hf Hf Hf O O O O O O O O O O O Hf O O O O O O O O O O O O O O Hf Hf Hf O O O O O Hf Hf Hf O O O O O Hf Hf Hf Hf Hf Hf O Hf O Hf Hf O O O O O Hf Hf O O Hf O O O La O O La O O O O O O Gd O Gd La O Gd Gd O La O", "tags": "01101001111001001110010101100011110000111111101110000111000000000011100122111121112121122122212112121221121221212121121212212222112211112122211211111111111111111111", "positions_angstrom": [[1.5, 6.109, 8.43], [0.11, 2.238, 11.283], [0.722, 10.29, 11.544], [9.453, 1.032, 5.103], [9.69, 6.158, 14.315], [4.208, 8.184, 6.108], [9.647, 2.476, 5.898], [0.848, 3.577, 11.847], [0.797, 8.895, 12.422], [3.641, 9.388, 10.352], [7.104, 4.045, 9.316], [3.072, 6.487, 8.297], [7.533, 4.379, 7.799], [0.123, 4.952, 11.439], [8.498, 3.562, 5.485], [2.8, 2.696, 7.422], [1.862, 1.262, 9.553], [4.286, 4.604, 12.489], [5.754, 8.285, 11.5], [9.347, 2.106, 7.461], [7.524, 4.675, 6.213], [9.278, 5.444, 10.737], [7.769, 8.031, 7.542], [4.493, 2.485, 10.76], [6.704, 9.218, 7.572], [0.335, 7.167, 8.729], [1.299, 9.245, 13.899], [3.265, 4.152, 5.338], [8.193, 6.123, 5.828], [9.105, 8.671, 5.302], [3.671, 3.145, 11.995], [4.1, 6.865, 13.905], [6.584, 2.485, 9.267], [5.374, 1.549, 9.794], [9.963, 10.041, 5.614], [0.976, 9.902, 5.095], [5.645, 8.907, 6.387], [2.952, 1.328, 8.287], [5.888, 0.302, 10.669], [5.192, 1.599, 17.858], [8.919, 7.037, 13.206], [2.571, 8.186, 10.324], [0.477, 0.938, 10.37], [4.425, 5.298, 14.047], [9.688, 6.645, 9.746], [2.338, 2.895, 5.866], [2.905, 0.292, 15.505], [3.438, 6.866, 9.849], [8.329, 6.11, 11.937], [3.351, 7.867, 7.461], [0.69, 3.065, 5.733], [9.98, 10.101, 7.237], [4.397, 5.188, 5.976], [5.305, 9.304, 10.385], [5.888, 8.927, 8.929], [7.685, 7.648, 14.026], [5.934, 4.643, 5.773], [2.359, 10.478, 5.71], [3.961, 5.355, 7.544], [3.424, 9.337, 5.288], [2.252, 0.192, 7.342], [2.692, 1.472, 5.116], [4.458, 0.77, 8.55], [8.807, 7.499, 6.435], [10.143, 7.243, 7.298], [4.354, 6.725, 5.361], [1.221, 8.403, 9.367], [8.542, 4.166, 10.117], [6.131, 5.055, 10.067], [9.003, 0.622, 8.018], [7.481, 0.161, 7.588], [1.911, 7.91, 11.773], [4.829, 5.1, 23.161], [5.979, 3.349, 23.586], [9.103, 8.593, 19.451], [6.385, 3.392, 18.251], [1.221, 6.795, 18.075], [1.172, 10.358, 18.338], [11.229, 3.358, 23.59], [2.462, 1.524, 18.087], [7.759, 5.307, 17.817], [2.417, 3.341, 19.918], [3.537, 3.356, 23.536], [2.32, 3.604, 11.215], [6.299, 5.1, 21.772], [7.675, 3.525, 19.89], [10.192, 6.855, 19.511], [6.298, 8.602, 21.769], [11.225, 10.357, 23.584], [6.435, 10.319, 18.141], [8.783, 10.356, 23.535], [8.825, 8.605, 21.578], [6.3, 1.603, 21.767], [3.482, 4.54, 15.078], [3.534, 10.353, 23.532], [10.405, 8.771, 17.762], [10.502, 5.054, 17.712], [3.578, 1.608, 21.577], [1.585, 2.952, 16.169], [3.576, 8.607, 21.572], [10.253, 10.334, 19.785], [5.976, 10.352, 23.582], [5.974, 6.85, 23.584], [10.193, 3.342, 19.58], [6.356, 6.869, 18.454], [2.164, 10.358, 22.059], [3.856, 1.575, 19.507], [8.827, 5.104, 21.58], [11.225, 6.854, 23.586], [4.912, 3.337, 19.672], [8.782, 6.858, 23.535], [5.227, 8.52, 17.85], [7.418, 3.352, 22.06], [9.146, 1.588, 19.533], [2.167, 3.358, 22.061], [4.934, 10.323, 19.635], [7.692, 6.836, 19.964], [8.829, 1.608, 21.579], [7.693, 10.256, 19.834], [8.786, 3.356, 23.537], [3.795, 5.097, 19.485], [4.827, 8.601, 23.158], [10.077, 8.605, 23.163], [9.114, 5.1, 19.375], [7.413, 6.852, 22.06], [10.08, 5.104, 23.164], [3.533, 6.857, 23.528], [4.832, 1.602, 23.16], [2.424, 6.885, 19.841], [1.227, 3.3, 18.15], [7.415, 10.353, 22.06], [1.048, 8.607, 21.773], [5.258, 5.187, 17.991], [6.063, 5.178, 14.088], [2.457, 5.048, 18.006], [4.933, 6.89, 19.839], [10.081, 1.607, 23.164], [3.806, 8.609, 19.454], [1.05, 1.611, 21.773], [3.578, 5.102, 21.575], [2.162, 6.856, 22.057], [2.465, 8.695, 17.901], [9.327, 3.657, 15.382], [1.048, 5.106, 21.771], [3.035, 8.442, 15.328], [9.609, 0.576, 9.539], [3.484, 2.175, 13.273], [8.833, 8.912, 15.708], [7.689, 1.677, 18.194], [0.917, 3.48, 13.437], [9.73, 0.338, 15.067], [6.622, 3.246, 16.233], [9.838, 8.187, 12.494], [7.143, 10.423, 16.265], [0.874, 4.832, 15.218], [2.415, 10.295, 19.954], [8.523, 1.818, 16.127], [3.993, 2.322, 15.756], [1.474, 6.904, 16.095], [5.936, 6.239, 11.858], [7.766, 5.068, 15.482], [7.759, 8.412, 17.921], [1.203, 1.186, 14.203], [10.367, 1.47, 17.825]]}, "run_times": ["melt and quench of 2 cells with the learned potential PET-MAD, 64 runs (164 atoms): 2,233 to 5,214 s each on 4 vCPUs (AMD EPYC, Intel Xeon).", "r²SCAN relaxation in VASP, 128 runs (164 atoms): 1,324 to 6,794 s each on 16 vCPUs (AMD EPYC, Intel Xeon).", "HSE06 single point in VASP, 4 runs (164 atoms): 1,535 to 2,508 s each on 16 vCPUs (AMD EPYC)."]}